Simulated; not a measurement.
{"material": "ZrO2 with Sc on 6.25% of the cation sites and compensating vacancies on 1.56% of the O sites, as a (001) film at -3% biaxial strain", "series": ["Fluorite oxides with 2 Sc on cation sites and 1 anion vacancy, in a cell of 32 formula units, as a (001) film at -3% strain: the host changes", "ZrO2 with 2 X on cation sites and 1 anion vacancy, in a cell of 32 formula units, as a (001) film at -3% strain: the element X changes", "ZrO2 with 2 Sc on cation sites and 1 anion vacancy, in a cell of 32 formula units, as a (001) film: the strain changes"], "method": "Plane-wave PAW DFT in our DFT code, with static nuclei, in a neutral periodic cell of 32 formula units, Zr30Sc2O63. Structures were searched with the learned potential PET-MAD, which also proposed the steps, and relaxed on r²SCAN+rVV10's forces at the k-point (¼, ¼, ¼). Values in r²SCAN, PBEsol and LDA are each relaxed again in that functional, on its own lattice, and HSE06's are single points on the r²SCAN+rVV10 structures. Energies, gaps and charges are taken on four k-points that include Γ, after a search for lower electronic states, which also tries spin in the main method, and in the others if the gap is narrow. A gap is between the last filled and the first empty level there, a defect's included. The smooth cutoff is centred at 570 eV, or 510 eV in HSE06. The film is a bulk cell with no surfaces, whose plane is held at this strain from the same composition's stress-free polar phase (positive is tensile). It can stretch and shear out of that plane. The polar phase's long axis is a, its polar and spacer layers alternate along b, and its polar axis is c. Space groups are those of the pure oxides. The starting state was tested for a plateau by relaxing its atoms further, towards 0.001 eV/Å, and then its cell if they moved, and any fall of over 0.5 meV per formula unit was kept. The reversed states and any minimum on a route weren't tested so. The cations are in one fixed quasi-random arrangement. Coordinations are Hoppe's effective ones, with their weighted bond lengths. The dopants' and vacancies' sites aren't searched again in the reversed state, so it can differ in energy. Uniform reversal is a climbing elastic band on which the rows of anions along c are held in step, as is the ions' net shift along a and b. The atoms are otherwise free. A barrier is its top over the starting state. That top wasn't tested for a second unstable direction, so a lower way may lie beside it. The polarisation is half the charge that a reversal moves along c, by Berry phases. Those phases, and the images' and the reversed state's energies, are at (¼, ¼, ¼). The steepest slope is the field along c at which the band's own path would run downhill throughout. Nothing is relaxed in a field, so it only estimates the intrinsic coercive field. Real films switch by nuclei and moving walls, at lower fields. The free path holds no atoms, and its barrier depends on the cell's size. It was searched with PET-MAD, on which its way between the saddles rests. The other methods have only the saddle that is highest in the main one.", "known_errors": ["The checks against measurements give mean differences, for r²SCAN+rVV10 unless another method is named. Our marks were set beforehand. A value's is in brackets, and changes between compositions or stresses have to be within 50% of their size, with 80% going the right way.", "The polarisation by the tetragonal route, against spontaneous ones inferred from Y-doped HfO2 films: 12% off on 3 values (mark 20%). This met our marks.", "That polarisation, against √3 times the remanent one of (111) HfO2 films with Ce, Y or Zr: 2.1 times as large on 5 values (mark 20%); the changes are 46% off; 2 of 2 go the right way. This missed our marks. A remanent value counts only the part of a film that is polar and switches.", "The steepest slope of a uniform reversal's energy against its polarisation, on the route where it's least, against the coercive fields along c of (111) HfO2 films with Ce, Y or Zr: 7.7 times as large on 5 values (mark 50%). This missed our marks. Films switch by nuclei and moving walls.", "Barriers have no measured values. Other dopants weren't checked, nor the effects of vacancies or strain.", "VASP's r²SCAN+rVV10 differs by 4% on 22 barriers (of 74 meV per formula unit on average).", "In undoped crystals, on 24 barriers (of 106 meV per formula unit on average), the differences from the RPA are 5% for r²SCAN+rVV10, 7% for r²SCAN, 5% for PBEsol, 9% for LDA and 12% for HSE06.", "The free path is searched twice, the second time harder, and the lower sound one is kept. ", "Our DFT code warns that the Berry phases' mesh is coarse, but 2×2×4 k-points changed 15 polarisations by 0.3% at most.", "Another quasi-random arrangement of the dopants changed 48 uniform barriers by 11% on average, and 37 meV per formula unit at most."], "doubts": ["Some of these results are doubtful; see the notes after them."], "starting_state": {"r²SCAN+rVV10": {"a_b_c_A": [5.102, 4.908, 5.2], "angles_deg": [89.9, 89.7, 90.0], "volume_per_cation_site_A3": 32.56, "by_element": {"Sc": {"coordination": 6.3, "bond_A": 2.112, "bader_charge_e": 2.1}, "Zr": {"coordination": 6.7, "bond_A": 2.119, "bader_charge_e": 2.68}, "O": {"coordination": 3.4, "bond_A": 2.117, "bader_charge_e": -1.34}}, "mean_anion_shifts_from_fluorite_A": {"tetragonal_along_a": 0.326, "polar_along_c": 0.294, "antipolar_along_c": 0.292}, "mean_stress_in_the_plane_GPa": -14.8}, "gap_eV": {"r²SCAN+rVV10": 3.75, "HSE06": 4.88}}, "uniform_reversal": {"by the tetragonal structure": {"motion": "The threefold oxygens go back through their fluorite sites, and the same layers end polar.", "barrier_meV_per_formula_unit": {"r²SCAN+rVV10": 32.3, "r²SCAN": 32.7, "PBEsol": 29.4, "LDA": 22.9, "HSE06": 29.4}, "polarisation_uC_per_cm2": {"r²SCAN+rVV10": 58.9, "r²SCAN": 57.8, "PBEsol": 59.2, "LDA": 59.3}, "steepest_slope_as_a_field_there_and_back_MV_per_cm": {"r²SCAN+rVV10": [9.6, 9.3], "r²SCAN": [8.7, 8.2], "PBEsol": [9.4, 9.1], "LDA": [12.6, 12.3]}, "reversed_state's_energy_meV_per_formula_unit": {"r²SCAN+rVV10": 5.4, "r²SCAN": 5.4, "PBEsol": 5.1, "LDA": 5.1}, "r²SCAN+rVV10": {"tetragonal_minimum": "yes", "note": "A structure on the way lies below both polar states, so they're only metastable against it.", "anions'_mean_travel_against_the_cations_A": 0.586, "effective_charge_of_an_anion_over_that_travel_e": -2.08, "images": {"charge_switched_uC_per_cm2": [0.0, 7.6, 15.6, 25.3, 33.8, 44.7, 58.4, 72.3, 83.7, 93.2, 102.4, 110.3, 117.9], "energy_meV_per_formula_unit": [0.0, 6.5, 20.2, 28.9, 22.6, 3.1, -11.3, 3.6, 24.8, 32.3, 24.9, 11.9, 5.4], "largest_force_left_eV_per_A": 0.03}}, "top": {"r²SCAN+rVV10": {"a_b_c_A": [5.102, 4.908, 5.189], "angles_deg": [90.1, 90.2, 90.0], "volume_per_cation_site_A3": 32.49, "by_element": {"Sc": {"coordination": 6.3, "bond_A": 2.107, "bader_charge_e": 2.11}, "Zr": {"coordination": 6.6, "bond_A": 2.119, "bader_charge_e": 2.69}, "O": {"coordination": 3.4, "bond_A": 2.118, "bader_charge_e": -1.35}}, "mean_anion_shifts_from_fluorite_A": {"tetragonal_along_a": 0.267, "polar_along_c": -0.159, "antipolar_along_c": -0.128}, "mean_stress_in_the_plane_GPa": -15.3}, "gap_eV": {"r²SCAN+rVV10": 4.22, "HSE06": 5.34}}}, "with the layers changing roles": {"motion": "The spacer layers turn polar as the polar ones turn into spacers. Halfway is the Pbcn structure, or the tetragonal one where the antipolar shift vanishes.", "barrier_meV_per_formula_unit": {"r²SCAN+rVV10": 41.9, "r²SCAN": 41.6, "PBEsol": 38.5, "LDA": 33.3, "HSE06": 38.2}, "polarisation_uC_per_cm2": {"r²SCAN+rVV10": 58.2, "r²SCAN": 57.0, "PBEsol": 58.3, "LDA": 58.5}, "steepest_slope_as_a_field_there_and_back_MV_per_cm": {"r²SCAN+rVV10": [10.8, 8.8], "r²SCAN": [9.2, 7.3], "PBEsol": [10.3, 8.5], "LDA": [13.6, 11.8]}, "reversed_state's_energy_meV_per_formula_unit": {"r²SCAN+rVV10": 20.0, "r²SCAN": 19.9, "PBEsol": 19.9, "LDA": 20.4}, "antipolar_shift_near_halfway_A": {"r²SCAN+rVV10": 0.0, "r²SCAN": 0.0, "PBEsol": 0.0, "LDA": 0.0}, "r²SCAN+rVV10": {"note": "A structure on the way lies below both polar states, so they're only metastable against it.", "anions'_mean_travel_against_the_cations_A": 0.577, "effective_charge_of_an_anion_over_that_travel_e": -2.08, "images": {"charge_switched_uC_per_cm2": [0.0, 12.3, 23.4, 34.4, 44.9, 53.7, 59.5, 64.7, 73.6, 84.2, 95.0, 105.5, 116.3], "energy_meV_per_formula_unit": [0.0, 14.2, 28.3, 22.2, 4.2, -7.6, -9.5, -6.3, 9.1, 31.6, 41.9, 31.8, 20.0], "largest_force_left_eV_per_A": 0.03}}, "top": {"r²SCAN+rVV10": {"a_b_c_A": [5.102, 4.908, 5.192], "angles_deg": [90.5, 90.5, 90.0], "volume_per_cation_site_A3": 32.5, "by_element": {"Sc": {"coordination": 6.2, "bond_A": 2.105, "bader_charge_e": 2.11}, "Zr": {"coordination": 6.6, "bond_A": 2.117, "bader_charge_e": 2.69}, "O": {"coordination": 3.4, "bond_A": 2.117, "bader_charge_e": -1.35}}, "mean_anion_shifts_from_fluorite_A": {"tetragonal_along_a": 0.275, "polar_along_c": -0.168, "antipolar_along_c": 0.143}, "mean_stress_in_the_plane_GPa": -15.7}, "gap_eV": {"r²SCAN+rVV10": 4.11, "HSE06": 5.23}}}, "across the cation planes": {"motion": "The threefold oxygens go on through a plane of cations, by the Pbcm structure. That moves charge the opposite way to the other two routes.", "barrier_meV_per_formula_unit": {"r²SCAN+rVV10": 98.8, "r²SCAN": 104.7, "PBEsol": 98.5, "LDA": 99.9, "HSE06": 122.3}, "polarisation_uC_per_cm2": {"r²SCAN+rVV10": 64.4, "r²SCAN": 65.0, "PBEsol": 64.8, "LDA": 66.6}, "steepest_slope_as_a_field_there_and_back_MV_per_cm": {"r²SCAN+rVV10": [15.9, 16.4], "r²SCAN": [16.2, 16.9], "PBEsol": [16.1, 17.0], "LDA": [17.4, 18.3]}, "reversed_state's_energy_meV_per_formula_unit": {"r²SCAN+rVV10": 1.4, "r²SCAN": 1.4, "PBEsol": 1.4, "LDA": 1.4}, "r²SCAN+rVV10": {"anions'_mean_travel_against_the_cations_A": 0.692, "effective_charge_of_an_anion_over_that_travel_e": -1.92, "images": {"charge_switched_uC_per_cm2": [0.0, 7.9, 17.0, 26.7, 36.6, 46.7, 49.2, 58.2, 63.9, 70.8, 75.1, 83.6, 93.4, 102.9, 112.3, 121.3, 128.9], "energy_meV_per_formula_unit": [0.0, 6.7, 29.1, 59.9, 86.0, 98.0, 98.4, 92.5, 81.8, 78.6, 88.0, 95.1, 85.3, 59.0, 28.4, 7.6, 1.4], "largest_force_left_eV_per_A": 0.08}}, "top": {"r²SCAN+rVV10": {"a_b_c_A": [5.102, 4.908, 5.196], "angles_deg": [89.6, 89.9, 90.0], "volume_per_cation_site_A3": 32.53, "by_element": {"Sc": {"coordination": 5.4, "bond_A": 2.073, "bader_charge_e": 2.09}, "Zr": {"coordination": 6.2, "bond_A": 2.113, "bader_charge_e": 2.67}, "O": {"coordination": 3.2, "bond_A": 2.102, "bader_charge_e": -1.34}}, "mean_anion_shifts_from_fluorite_A": {"tetragonal_along_a": 0.374, "polar_along_c": 0.561, "antipolar_along_c": 0.57}, "mean_stress_in_the_plane_GPa": -9.6}, "gap_eV": {"r²SCAN+rVV10": 3.55, "HSE06": 4.69}}}}, "easiest_uniform_route": {"r²SCAN+rVV10": "by the tetragonal structure", "r²SCAN": "by the tetragonal structure", "PBEsol": "by the tetragonal structure", "LDA": "by the tetragonal structure", "HSE06": "by the tetragonal structure"}, "lowest_free_path_found": {"search": "PET-MAD relaxed 14 paths, towards 3 reversed states. The one that was kept, by its r²SCAN+rVV10 top, began as the route across the cation planes, taken by single rows of oxygen. It has 5 high summits in PET-MAD, of which r²SCAN+rVV10 refined 1.", "barrier_meV_per_formula_unit": {"r²SCAN+rVV10": 22.5, "r²SCAN": 22.2, "PBEsol": 21.3, "HSE06": 25.6}, "PET-MAD": {"deepest_well_on_the_way_under_both_polar_states_meV_per_formula_unit": 38}, "r²SCAN+rVV10": {"barrier_eV_per_cell": 0.72, "barrier_over_the_lowest_uniform_one": 0.7, "rows_of_oxygen_at_the_top": {"under a fifth of the way": 0, "on their way": 3, "over four fifths of the way": 5}}, "top": {"r²SCAN+rVV10": {"a_b_c_A": [5.102, 4.908, 5.222], "angles_deg": [92.2, 90.1, 90.0], "volume_per_cation_site_A3": 32.67, "by_element": {"Sc": {"coordination": 6.3, "bond_A": 2.114, "bader_charge_e": 2.1}, "Zr": {"coordination": 6.5, "bond_A": 2.114, "bader_charge_e": 2.67}, "O": {"coordination": 3.3, "bond_A": 2.11, "bader_charge_e": -1.34}}, "mean_anion_shifts_from_fluorite_A": {"tetragonal_along_a": 0.309, "polar_along_c": 0.869, "antipolar_along_c": 0.864}, "mean_stress_in_the_plane_GPa": -13.7}, "gap_eV": {"r²SCAN+rVV10": 3.85, "HSE06": 5.02}}}, "changes": {"from": "ZrO2 with Sc on 6.25% of the cation sites and compensating vacancies on 1.56% of the O sites, as a (001) film at 0% biaxial strain", "the barrier to uniform reversal by the tetragonal structure, in meV per formula unit": {"r²SCAN+rVV10": 0.4, "r²SCAN": 0.5, "PBEsol": -2.7, "LDA": -5.3, "HSE06": -2.7, "methods_agree_on_the_sign": "too close to tell"}, "the barrier to uniform reversal with the layers changing roles, in meV per formula unit": {"r²SCAN+rVV10": 6.0, "r²SCAN": 6.8, "PBEsol": 2.9, "LDA": -0.1, "HSE06": 3.7, "methods_agree_on_the_sign": "too close to tell"}, "the barrier to uniform reversal across the cation planes, in meV per formula unit": {"r²SCAN+rVV10": -36.1, "r²SCAN": -41.1, "PBEsol": -39.0, "LDA": -35.9, "HSE06": -42.9, "methods_agree_on_the_sign": "yes"}, "the barrier on the lowest free path found, in meV per formula unit": {"r²SCAN+rVV10": -7.6, "r²SCAN": -8.1, "PBEsol": -6.3, "LDA": -4.6, "HSE06": -6.9, "methods_agree_on_the_sign": "yes", "note": "The other case's record lists a doubt on this."}, "the polarisation that reverses by the tetragonal structure, in μC/cm²": {"r²SCAN+rVV10": 9.3, "r²SCAN": 10.0, "PBEsol": 8.9, "LDA": 7.3, "methods_agree_on_the_sign": "yes"}, "the polarisation that reverses across the cation planes, in μC/cm²": {"r²SCAN+rVV10": -2.0, "r²SCAN": -2.6, "PBEsol": -1.4, "LDA": 0.2, "methods_agree_on_the_sign": "too close to tell"}}, "r²SCAN+rVV10_structure_at_the_top_by_the_tetragonal_structure": {"cell_A": [[10.205, 0.0, 0.0], [0.0, 9.816, 0.0], [-0.041, -0.01, 10.377]], "fractional_positions": {"Sc": "0.9848 0.0075 0.0330; 0.2509 0.5147 0.2905", "Zr": "0.9917 0.0062 0.5296; 0.0144 0.2479 0.2773; 0.0058 0.2443 0.7800; 0.9927 0.5058 0.0336; 0.9924 0.5039 0.5258; 0.0114 0.7516 0.2737; 0.0112 0.7452 0.7831; 0.2587 0.0076 0.2790; 0.2569 0.9982 0.7744; 0.2310 0.2311 0.0150; 0.2371 0.2471 0.5303; 0.2607 0.5065 0.7822; 0.2407 0.7414 0.0331; 0.2380 0.7419 0.5310; 0.4893 0.0076 0.0291; 0.4900 0.0059 0.5295; 0.5119 0.2434 0.2849; 0.5046 0.2471 0.7797; 0.5071 0.5106 0.0168; 0.4892 0.5053 0.5239; 0.5066 0.7429 0.2747; 0.5099 0.7499 0.7748; 0.7637 0.0085 0.2826; 0.7617 0.0054 0.7794; 0.7379 0.2440 0.0312; 0.7398 0.2440 0.5325; 0.7602 0.5074 0.2801; 0.7637 0.5089 0.7785; 0.7456 0.7520 0.0296; 0.7416 0.7452 0.5269", "O": "0.1359 0.1131 0.1510; 0.1112 0.1156 0.3998; 0.1389 0.1124 0.6506; 0.1088 0.1082 0.9019; 0.1147 0.3658 0.1283; 0.1598 0.3641 0.3853; 0.0806 0.3537 0.6250; 0.1605 0.3522 0.8686; 0.1391 0.6165 0.1549; 0.1078 0.6206 0.4033; 0.1407 0.6091 0.6528; 0.1135 0.6072 0.9040; 0.0881 0.8578 0.1211; 0.1678 0.8611 0.3777; 0.0867 0.8577 0.6288; 0.1738 0.8449 0.8705; 0.3832 0.1558 0.1451; 0.3609 0.1408 0.4014; 0.3887 0.1361 0.6508; 0.3573 0.1296 0.8954; 0.4111 0.3986 0.3621; 0.3369 0.3912 0.6317; 0.3991 0.3801 0.9027; 0.3879 0.6073 0.1503; 0.3608 0.6445 0.4043; 0.3903 0.6341 0.6528; 0.3670 0.6360 0.9012; 0.3390 0.8911 0.1287; 0.4212 0.9010 0.3682; 0.3391 0.8903 0.6238; 0.4185 0.8947 0.8743; 0.6358 0.1106 0.1536; 0.6142 0.1109 0.4057; 0.6376 0.1149 0.6560; 0.6066 0.1198 0.9037; 0.5740 0.3564 0.1267; 0.6647 0.3561 0.3764; 0.5809 0.3548 0.6240; 0.6550 0.3688 0.8808; 0.6449 0.6143 0.1470; 0.6085 0.6110 0.3969; 0.6406 0.6112 0.6466; 0.6164 0.6213 0.8951; 0.5813 0.8521 0.1194; 0.6667 0.8522 0.3698; 0.5878 0.8579 0.6246; 0.6661 0.8624 0.8777; 0.8858 0.1442 0.1527; 0.8634 0.1427 0.4022; 0.8890 0.1382 0.6494; 0.8554 0.1423 0.8995; 0.8382 0.3948 0.1248; 0.9146 0.3972 0.3710; 0.8337 0.3952 0.6263; 0.9133 0.3949 0.8782; 0.8917 0.6384 0.1508; 0.8594 0.6396 0.3996; 0.8920 0.6392 0.6504; 0.8644 0.6393 0.9025; 0.8368 0.8953 0.1309; 0.9172 0.8974 0.3758; 0.8343 0.8973 0.6212; 0.9182 0.8967 0.8733"}}, "notes_on_the_results": {"doubts": ["In PET-MAD the free path passes through a structure 38 meV per formula unit below both polar states. The barrier that is given counts from the start, and the climb out of that structure is larger."]}, "run_times": ["tighter r²SCAN+rVV10 relaxations of the phases in our DFT code, 6 runs (95 atoms): 47 to 168 s each on 8 vCPUs (AMD EPYC, Intel Xeon).", "one route's r²SCAN+rVV10 relaxations and elastic bands in our DFT code, with starts and steps from PET-MAD, 3 runs (95 atoms): 598 to 1,105 s each on 8 vCPUs (AMD EPYC, Intel Xeon).", "a search for paths with PET-MAD, and its r²SCAN+rVV10 saddles in our DFT code, 2 runs (95 atoms): 987 to 1,370 s each on 16 vCPUs (Intel Xeon).", "r²SCAN+rVV10 single points in our DFT code, with a search for lower electronic states and Bader charges (95 atoms): 2,607 s on 8 vCPUs (Intel Xeon).", "the phases, bands and saddle relaxed again in r²SCAN, in our DFT code, with steps from PET-MAD (95 atoms): 4,723 s on 8 vCPUs (Intel Xeon).", "tighter r²SCAN relaxations of the phases in our DFT code (95 atoms): 823 s on 8 vCPUs (Intel Xeon).", "r²SCAN single points in our DFT code, with a search for lower electronic states (95 atoms): 747 s on 8 vCPUs (AMD EPYC 9755).", "the phases, bands and saddle relaxed again in PBEsol, in our DFT code, with steps from PET-MAD (95 atoms): 1,831 s on 8 vCPUs (Intel Xeon).", "tighter PBEsol relaxations of the phases in our DFT code (95 atoms): 463 s on 8 vCPUs (Intel Xeon).", "PBEsol single points in our DFT code, with a search for lower electronic states (95 atoms): 316 s on 8 vCPUs (Intel Xeon).", "the phases, bands and saddle relaxed again in LDA, in our DFT code, with steps from PET-MAD (95 atoms): 2,146 s on 8 vCPUs (Intel Xeon).", "tighter LDA relaxations of the phases in our DFT code (95 atoms): 186 s on 8 vCPUs (AMD EPYC).", "LDA single points in our DFT code, with a search for lower electronic states (95 atoms): 190 s on 8 vCPUs (Intel Xeon).", "HSE06 single points in our DFT code, with a search for lower electronic states (95 atoms): 5,357 s on 16 vCPUs (Intel Xeon).", "r²SCAN+rVV10 single points in our DFT code, with a search for lower electronic states and Berry phases (95 atoms): 2,096 s on 8 vCPUs (AMD EPYC 9755).", "r²SCAN single points in our DFT code, with a search for lower electronic states and Berry phases (95 atoms): 4,394 s on 8 vCPUs (Intel Xeon).", "PBEsol single points in our DFT code, with a search for lower electronic states and Berry phases (95 atoms): 480 s on 8 vCPUs (Intel Xeon).", "LDA single points in our DFT code, with a search for lower electronic states and Berry phases (95 atoms): 337 s on 8 vCPUs (AMD EPYC)."]}